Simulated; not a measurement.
{"material": "amorphous Nb₀.₈Mg₀.₂O₁.₆N₀.₄ on GaN", "family": "amorphous insulators on GaN and silicon carbide", "design": {"channel": "GaN", "host": "Nb", "guest": "Mg", "share": 0.2, "nitrogen": 0.2}, "what": "one cell of amorphous Nb₀.₈Mg₀.₂O₁.₆N₀.₄", "formula": "Mg7Nb28N14O56", "method": "Quenched from the melt with the learned potential PET-MAD, which also gave the vibrations, and relaxed with its cell in r²SCAN (our DFT code). The gap with vibrations is from one snapshot, so its difference from the gap at rest is noisy. A gap is at Γ. It passes over one filled level for every 20 anions, and up to as many empty ones that are spread over fewer than ten atoms. The optical permittivity is from r²SCAN in VASP.", "check_against_measurements": {"summary": "Barriers for holes were compared with 18 photoemission values from three groups, mostly of simple oxides on GaN. A change of insulator within one group's values was 0.63 eV off, against 1.03 eV for predicting no change, but among the metal oxides alone it was hardly better than predicting no change. Barriers for electrons failed the same check (1.6 eV off, no better than no change), and oxynitrides, the interface's own dipole and the other properties are unchecked.", "properties": {"barrier for holes": {"bar": "missed, with an error in a change of 0.63 eV, where 0.5 was allowed and predicting no change gives 1.03", "least_change_taken_as_resolved": "0.65 eV"}}, "failed": {"barrier for electrons": "an error in a change of 1.63 eV, against a bar of 0.50 and 1.60 for predicting no change"}}, "known_limit": "Against 12 measured cases on GaN and SiC, ten of this method's conduction edges were within about 0.8 eV, as often high as low. MgO's was about 3 eV too low, and that of an oxide of Al and Ti 1.5 eV too high. So a change in the barrier for electrons between insulators was no better than predicting none.", "caveats": ["By our own rule, a cell is partly crystallised if its cations' strongest Bragg peak is over half a perfect crystal's. Glassy ones have 0.15 to 0.4 of it, and some lie between.", "The hybrid's gaps of these glasses can miss those of real films by about 2 eV either way. Silica's is 9.9 eV against a measured 8.9 (Afanas'ev and Stesmans, 2000), and MgO's barriers on GaN are 2.3 eV for holes and 0.1 for electrons, against a measured 1.2 and 2.8 (Supardan and colleagues, 2019)."], "quench_ps": 15.0, "partly_crystallised": false, "gap_ev": {"r2scan": 2.861, "hse06": 3.691, "dielectric_dependent_pbe0": 4.252, "dielectric_dependent_pbe0_with_vibrations": 3.92}, "cations": {"Mg": {"anions_around": 4.857, "median_bond_angstrom": 2.016}, "Nb": {"anions_around": 5.393, "median_bond_angstrom": 1.974}}, "largest_force_left_ev_angstrom": 0.043, "structure_from_learned_potential": {"lattice_angstrom": [[11.828, 0.0, 0.0], [0.0, 11.828, 0.0], [0.0, 0.0, 11.828]], "sites_fractional": [["Mg", 0.7409, 0.4781, 0.9741], ["O", 0.3224, 0.8037, 0.8271], ["O", 0.2298, 0.0528, 0.7955], ["Nb", 0.3374, 0.4146, 0.7329], ["O", 0.4006, 0.4588, 0.1509], ["O", 0.1689, 0.9124, 0.9576], ["O", 0.83, 0.5378, 0.0922], ["O", 0.7581, 0.3303, 0.2018], ["O", 0.3805, 0.5496, 0.3632], ["O", 0.4863, 0.2053, 0.1851], ["O", 0.8615, 0.2972, 0.0035], ["O", 0.5702, 0.6458, 0.7564], ["O", 0.6231, 0.3598, 0.457], ["N", 0.1923, 0.2074, 0.6231], ["Nb", 0.016, 0.0884, 0.3899], ["Mg", 0.2463, 0.2716, 0.4682], ["Nb", 0.8709, 0.7358, 0.3663], ["O", 0.4583, 0.3401, 0.9656], ["Mg", 0.7444, 0.2479, 0.4103], ["Nb", 0.8895, 0.2364, 0.1688], ["N", 0.1725, 0.6672, 0.99], ["Nb", 0.6923, 0.5251, 0.4654], ["Nb", 0.3136, 0.1365, 0.6881], ["O", 0.2263, 0.6443, 0.4975], ["O", 0.8073, 0.9349, 0.6559], ["O", 0.3714, 0.589, 0.6769], ["O", 0.0161, 0.9958, 0.27], ["Nb", 0.627, 0.1333, 0.1348], ["N", 0.3467, 0.4184, 0.5606], ["N", 0.4369, 0.1864, 0.529], ["O", 0.4123, 0.6792, 0.9916], ["O", 0.0372, 0.2188, 0.1149], ["Nb", 0.7021, 0.0649, 0.6756], ["Nb", 0.1554, 0.5483, 0.8904], ["O", 0.5858, 0.5253, 0.9831], ["Nb", 0.1079, 0.372, 0.1377], ["O", 0.8346, 0.4159, 0.4181], ["N", 0.7759, 0.5694, 0.8309], ["N", 0.5592, 0.9954, 0.1215], ["Nb", 0.1023, 0.6755, 0.5954], ["Mg", 0.9011, 0.9597, 0.1551], ["O", 0.9437, 0.7101, 0.6746], ["Mg", 0.2281, 0.8977, 0.7301], ["Nb", 0.0655, 0.0222, 0.8912], ["Nb", 0.0632, 0.2873, 0.7047], ["Nb", 0.3035, 0.4393, 0.2839], ["O", 0.6204, 0.1887, 0.9862], ["Nb", 0.8353, 0.2769, 0.8474], ["N", 0.7626, 0.5189, 0.6166], ["O", 0.3352, 0.8633, 0.1136], ["Nb", 0.2716, 0.7909, 0.9803], ["Nb", 0.4373, 0.5206, 0.0073], ["Nb", 0.4703, 0.9121, 0.548], ["Nb", 0.9554, 0.8869, 0.6324], ["O", 0.3449, 0.9716, 0.6237], ["O", 0.0014, 0.5577, 0.853], ["O", 0.4992, 0.9896, 0.4205], ["O", 0.1605, 0.6254, 0.7267], ["O", 0.1198, 0.4191, 0.9887], ["N", 0.3297, 0.5083, 0.8737], ["O", 0.9885, 0.0107, 0.5306], ["O", 0.3559, 0.0636, 0.2841], ["O", 0.1808, 0.5049, 0.2038], ["N", 0.6936, 0.357, 0.8399], ["O", 0.3819, 0.3052, 0.3566], ["N", 0.523, 0.3874, 0.7098], ["O", 0.5769, 0.1348, 0.7605], ["O", 0.5481, 0.5487, 0.5277], ["Nb", 0.545, 0.2687, 0.8498], ["N", 0.9735, 0.3843, 0.2434], ["O", 0.1656, 0.4019, 0.3932], ["O", 0.7968, 0.1007, 0.1507], ["O", 0.8944, 0.1887, 0.3392], ["O", 0.7254, 0.1506, 0.555], ["O", 0.1322, 0.8297, 0.6145], ["O", 0.1656, 0.3994, 0.7522], ["O", 0.3418, 0.1034, 0.0327], ["O", 0.4405, 0.758, 0.5192], ["O", 0.8027, 0.1311, 0.7871], ["O", 0.7441, 0.6855, 0.4491], ["O", 0.0077, 0.3009, 0.5375], ["O", 0.962, 0.0032, 0.002], ["O", 0.243, 0.301, 0.1769], ["Nb", 0.4696, 0.1526, 0.3584], ["Nb", 0.0038, 0.4156, 0.4318], ["O", 0.0339, 0.1832, 0.8218], ["N", 0.3738, 0.2585, 0.7782], ["O", 0.9273, 0.6002, 0.3082], ["N", 0.0168, 0.9367, 0.7704], ["Nb", 0.4894, 0.3388, 0.5489], ["O", 0.0145, 0.5375, 0.5334], ["Nb", 0.8271, 0.4823, 0.2319], ["Nb", 0.3967, 0.0088, 0.1374], ["Nb", 0.8918, 0.5564, 0.733], ["Mg", 0.4201, 0.6739, 0.8106], ["N", 0.9212, 0.372, 0.7446], ["O", 0.1495, 0.1586, 0.3899], ["O", 0.6254, 0.154, 0.3259], ["O", 0.9729, 0.7868, 0.4742], ["Mg", 0.3718, 0.2613, 0.0809], ["O", 0.5907, 0.9403, 0.6409], ["O", 0.8439, 0.8348, 0.2524], ["Nb", 0.6455, 0.5162, 0.7336], ["Nb", 0.3806, 0.6033, 0.5215], ["O", 0.6914, 0.5356, 0.3002]]}, "structure_after_r2scan": {"lattice_angstrom": [[11.896, 0.005, 0.133], [0.005, 11.758, 0.555], [0.133, 0.555, 11.765]], "sites_fractional": [["Mg", 0.7407, 0.4414, 0.9994], ["O", 0.3247, 0.8108, 0.8283], ["O", 0.2309, 0.0469, 0.7935], ["Nb", 0.3572, 0.4194, 0.7633], ["O", 0.3986, 0.4395, 0.1344], ["O", 0.1779, 0.9183, 0.9778], ["O", 0.8214, 0.5506, 0.0865], ["O", 0.7502, 0.3446, 0.187], ["O", 0.3659, 0.5433, 0.3491], ["O", 0.4712, 0.2051, 0.1932], ["O", 0.8529, 0.3051, 1.0], ["O", 0.5641, 0.6497, 0.766], ["O", 0.6234, 0.365, 0.4911], ["N", 0.193, 0.21, 0.6173], ["Nb", 0.9856, 0.0744, 0.3921], ["Mg", 0.2184, 0.251, 0.4485], ["Nb", 0.8999, 0.722, 0.35], ["O", 0.414, 0.3448, 0.9231], ["Mg", 0.7362, 0.2509, 0.4268], ["Nb", 0.8858, 0.2441, 0.1696], ["N", 0.1752, 0.6793, 0.9881], ["Nb", 0.6987, 0.5281, 0.4753], ["Nb", 0.3163, 0.1282, 0.6762], ["O", 0.2479, 0.6695, 0.4865], ["O", 0.8033, 0.9196, 0.7097], ["O", 0.3664, 0.569, 0.6657], ["O", 0.9892, 0.9991, 0.2679], ["Nb", 0.6228, 0.1437, 0.1543], ["N", 0.3722, 0.4173, 0.5479], ["N", 0.4319, 0.1681, 0.5297], ["O", 0.4196, 0.6798, 0.0186], ["O", 0.0263, 0.2217, 0.104], ["Nb", 0.7077, 0.0542, 0.7002], ["Nb", 0.1549, 0.5769, 0.8803], ["O", 0.5863, 0.4939, 0.956], ["Nb", 0.1039, 0.3712, 0.1249], ["O", 0.8335, 0.4116, 0.4257], ["N", 0.787, 0.5464, 0.8485], ["N", 0.5617, 0.0046, 0.1403], ["Nb", 0.1131, 0.6945, 0.565], ["Mg", 0.8878, 0.9643, 0.1479], ["O", 0.9425, 0.7129, 0.6567], ["Mg", 0.2113, 0.8937, 0.7264], ["Nb", 0.0741, 0.017, 0.8963], ["Nb", 0.0828, 0.2942, 0.7016], ["Nb", 0.2969, 0.4332, 0.2715], ["O", 0.5986, 0.2246, 0.0074], ["Nb", 0.8445, 0.2759, 0.8425], ["N", 0.7518, 0.5327, 0.6306], ["O", 0.3465, 0.8662, 0.1169], ["Nb", 0.2846, 0.7944, 0.9857], ["Nb", 0.439, 0.5292, 0.9954], ["Nb", 0.471, 0.9158, 0.5629], ["Nb", 0.9488, 0.8761, 0.6638], ["O", 0.3327, 0.9669, 0.6211], ["O", 0.0029, 0.5883, 0.8486], ["O", 0.5059, 0.98, 0.4201], ["O", 0.1662, 0.6459, 0.7126], ["O", 0.1218, 0.4318, 0.9746], ["N", 0.3316, 0.5398, 0.8713], ["O", 0.9459, 0.9844, 0.5318], ["O", 0.3467, 0.052, 0.2963], ["O", 0.1781, 0.5018, 0.1859], ["N", 0.6994, 0.3355, 0.8229], ["O", 0.3559, 0.2921, 0.3513], ["N", 0.5264, 0.405, 0.7247], ["O", 0.5934, 0.1224, 0.794], ["O", 0.5522, 0.5886, 0.4881], ["Nb", 0.5494, 0.2626, 0.8494], ["N", 0.9671, 0.3779, 0.233], ["O", 0.1576, 0.3995, 0.384], ["O", 0.7883, 0.1076, 0.1568], ["O", 0.874, 0.1866, 0.3448], ["O", 0.726, 0.1413, 0.5699], ["O", 0.12, 0.8461, 0.5988], ["O", 0.193, 0.3964, 0.7486], ["O", 0.347, 0.1081, 0.0354], ["O", 0.4394, 0.7615, 0.5728], ["O", 0.8184, 0.1311, 0.7921], ["O", 0.7813, 0.6784, 0.4494], ["O", 0.0079, 0.3104, 0.5458], ["O", 0.9604, 0.0074, 0.9999], ["O", 0.2314, 0.2928, 0.17], ["Nb", 0.4574, 0.1446, 0.3625], ["Nb", 0.0017, 0.4294, 0.4314], ["O", 0.0457, 0.1836, 0.8216], ["N", 0.4048, 0.243, 0.7415], ["O", 0.9458, 0.5782, 0.3042], ["N", 0.0325, 0.9198, 0.7861], ["Nb", 0.4873, 0.3171, 0.5781], ["O", 0.0268, 0.5436, 0.528], ["Nb", 0.8243, 0.4867, 0.2278], ["Nb", 0.3976, 0.0101, 0.1487], ["Nb", 0.8945, 0.5498, 0.7374], ["Mg", 0.4093, 0.6961, 0.7492], ["N", 0.9394, 0.3835, 0.7445], ["O", 0.1193, 0.1417, 0.3945], ["O", 0.6166, 0.1702, 0.332], ["O", 0.022, 0.7659, 0.4292], ["Mg", 0.3686, 0.2673, 0.0755], ["O", 0.5838, 0.9495, 0.6606], ["O", 0.8561, 0.816, 0.2296], ["Nb", 0.648, 0.5224, 0.7637], ["Nb", 0.3909, 0.5881, 0.505], ["O", 0.7028, 0.5499, 0.3053]]}, "run_times": ["r²SCAN and HSE06 on the channel's crystal in our DFT code (4 atoms): 11 s on 16 vCPUs (Intel Xeon).", "melt, quench and vibrations of the glass with PET-MAD, 6 runs (105 atoms): 1,789 to 2,000 s each on 4 vCPUs (AMD EPYC).", "r²SCAN relaxation of the glass in our DFT code, 6 runs (105 atoms): 423 to 779 s each on 16 vCPUs (AMD EPYC, Intel Xeon).", "levels of the glass in our DFT code, once with HSE06 and twice with dielectric-dependent PBE0, 6 runs (105 atoms): 432 to 532 s each on 16 vCPUs (AMD EPYC, Intel Xeon).", "melt and quench of the insulator on the channel with PET-MAD, 10 runs (281 atoms): 1,163 to 2,845 s each on 16 vCPUs (AMD EPYC).", "r²SCAN relaxation of the stack in our DFT code, 10 runs (371 atoms): 392 to 809 s each on 16 vCPUs (AMD EPYC, Intel Xeon)."]}